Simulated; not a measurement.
{"material": "amorphous SiO₂/largely crystalline HfO₂ with an oxide layer of 50% Ta and 50% V", "family": "dipole layers between amorphous silica and largely crystalline hafnia", "design": {"dopant": "Ta", "codopant": "V", "share": 50}, "added_cations_1e14_per_cm2": {"Ta": 3.63, "V": 3.63}, "method": "Learned potentials made this structure. NEP89 quenched the two films, and PET-MAD relaxed them, and then, with every mass set to 25 u, melted the middle of the stack at 5000 K, held it at 3200 K for 4.5 ps, cooled it to 1400 K in 9 ps and then to 100 K, and relaxed it. r²SCAN at 500 eV (PAW, Γ point, dipole correction) then relaxed it for up to 12 steps, towards 0.12 eV/Å. Atoms tagged 0 stayed where the potentials put them, and those tagged 2 moved as one body. The undoped stacks' and crystalline oxides' values were calculated beforehand in the DFT code, with the same PAW files. A threshold shift is the vacuum step of a blank, which is the same stack with a layer of HfO₂, less this stack's.", "check_against_measurements": "This method missed its check: for six elements, differences between mean shifts were 0.32 V off, where 0.25 was allowed and predicting no change gives 0.44. That supports a large change's direction, and not its size. The other quantities are unchecked. No measured shift was compared for V.", "limits": "There is no silicon channel, gate metal or fixed charge, and the layer was put at the interface by hand. The potentials have no explicit long-range electrostatics. PET-MAD's energies favour large dipoles more than r²SCAN's do, so it probably exaggerates differences between layers. The slab's free faces can set its gap. The melt's height is fixed by an assumed volume for each oxide, which the added thickness mostly repeats.", "note": "This is one small glass. Its step scatters from glass to glass by 0.6 to 1.2 V, depending on the layer, so only the mean of many is a prediction. A state's shares are as the DFT code divides it among the atoms, and another division would give other shares.", "zero_of_the_shifts": "The blank only adds HfO₂ to HfO₂, which should shift nothing, yet its vacuum step lies 0.26 ± 0.05 V from that of the stack with no layer, for an unknown cause. So the zero of these shifts is unsure by about that much, and those from the blank were mostly more negative than the measured ones.", "threshold_shift_of_all_cells_V": {"mean": -0.324, "standard_error": 0.056, "cells": 124, "mean_from_the_stack_with_no_layer": -0.07}, "r2SCAN": {"vacuum_step_hafnia_less_silica_eV": -1.024, "slab_gap_eV": 2.15, "highest_filled_state_shares": {"O": 0.95, "Si": 0.0, "Hf": 0.03, "Ta": 0.01, "V": 0.01}, "lowest_empty_state_shares": {"O": 0.23, "Si": 0.0, "Hf": 0.03, "Ta": 0.0, "V": 0.73}, "threshold_shift_V": -0.583, "largest_force_left_eV_per_angstrom": 1.223, "dopants": {"Ta": {"effective_coordination_number": 5.11, "oxygen_bond_angstrom": 1.939, "share_of_its_oxygens_on_Si": 0.25, "share_of_its_oxygens_on_Hf": 0.7}, "V": {"effective_coordination_number": 3.89, "oxygen_bond_angstrom": 1.723, "share_of_its_oxygens_on_Si": 0.17, "share_of_its_oxygens_on_Hf": 0.72}}, "Si_O_Si_bridges": 42, "oxygens_on_one_Si": 12, "O_O_bonds": 0}, "structure_from_the_learned_potentials": {"cell_angstrom": [10.5, 10.5, 30.0], "elements": "O O O Si O Si O Si O O O Si Si O Si O Si O O Si O O O Si Si O O O Si Si O Si O Si O Si O Si O Si O O Si O Si O O O O Si O O O O O O O O O O Si O Si O Si O O O O O Si O Hf Hf O Hf O O O O O O Hf O Hf Hf O Hf O Hf O O O O O Hf Hf Hf O O Hf O Hf O O O O Hf Hf O O O Hf O O O Hf O O Hf O O O Hf O O O O O O Hf O Hf O O O Hf O O Hf O O Hf O O O O O O O Ta O O Ta V O V O O O O Ta O O O O V Ta O O O V", "tags": "1110100110100011111010010000001110010101011001001011010100111100100011102221121221221211112211121112121211212121221211222122212121112122121212211111111111111111111111111111", "positions_angstrom": [[2.395, 6.068, 10.103], [5.114, 2.835, 10.54], [4.741, 0.338, 10.006], [3.048, 6.274, 8.584], [5.071, 5.334, 9.712], [3.704, 4.766, 6.119], [3.866, 1.414, 7.629], [5.11, 1.366, 11.212], [1.562, 7.896, 17.473], [5.513, 8.206, 5.504], [4.258, 4.693, 12.071], [8.765, 9.824, 6.437], [5.03, 0.634, 8.446], [2.208, 0.648, 5.68], [2.792, 9.002, 17.382], [7.877, 9.561, 11.016], [5.542, 6.831, 9.125], [7.374, 7.51, 12.737], [8.476, 1.492, 9.983], [8.962, 6.721, 6.628], [4.352, 6.893, 13.653], [8.94, 5.704, 7.908], [10.147, 10.12, 5.592], [4.216, 4.17, 10.549], [7.987, 1.631, 8.423], [7.657, 6.452, 5.657], [0.04, 3.918, 9.065], [5.44, 9.821, 7.554], [5.764, 9.775, 5.948], [8.961, 4.293, 8.704], [4.328, 1.242, 12.617], [6.81, 8.438, 11.478], [1.241, 1.614, 9.05], [3.611, 1.467, 6.029], [2.461, 5.691, 5.516], [3.605, 5.495, 13.309], [8.666, 0.412, 7.626], [8.13, 0.634, 11.317], [1.766, 6.825, 7.763], [1.128, 0.005, 9.175], [6.324, 6.992, 7.701], [8.457, 4.336, 10.247], [1.421, 6.336, 11.404], [6.371, 1.542, 8.496], [6.106, 6.777, 6.096], [0.882, 10.16, 12.76], [8.414, 3.063, 7.774], [5.112, 5.533, 5.693], [2.241, 9.94, 10.266], [1.471, 6.856, 6.154], [6.489, 7.522, 10.195], [10.411, 10.014, 10.202], [4.819, 0.511, 5.352], [1.083, 7.893, 11.53], [8.879, 8.308, 7.033], [2.113, 5.839, 12.785], [3.632, 4.993, 7.739], [3.628, 3.132, 5.706], [7.064, 7.95, 17.384], [10.264, 1.099, 17.206], [1.041, 9.47, 11.312], [5.512, 8.988, 12.246], [1.202, 9.896, 6.099], [1.726, 8.403, 5.619], [9.714, 4.176, 11.335], [1.096, 9.805, 7.703], [4.09, 7.516, 8.782], [7.354, 10.024, 5.62], [6.633, 1.141, 11.852], [0.384, 2.998, 11.265], [1.187, 3.032, 9.835], [10.402, 6.494, 5.886], [4.091, 9.449, 24.214], [9.347, 9.444, 24.226], [5.237, 0.696, 24.648], [2.749, 9.469, 20.558], [1.658, 5.657, 19.004], [0.311, 2.444, 22.829], [5.161, 4.092, 17.084], [5.563, 5.948, 22.829], [5.233, 4.199, 24.643], [1.769, 7.735, 20.99], [4.087, 5.945, 24.213], [8.093, 2.444, 22.643], [1.69, 1.206, 16.954], [1.428, 0.696, 23.111], [7.605, 0.602, 16.692], [7.826, 5.958, 16.719], [1.782, 0.734, 21.043], [8.391, 5.956, 20.415], [0.314, 9.446, 22.831], [8.088, 5.948, 22.642], [6.884, 0.759, 21.013], [1.632, 4.084, 21.017], [4.077, 4.206, 20.628], [1.423, 7.695, 23.107], [5.587, 4.194, 19.241], [3.017, 2.358, 20.488], [7.015, 7.764, 20.637], [2.797, 0.701, 24.586], [8.467, 9.263, 16.861], [10.49, 7.69, 24.641], [3.079, 6.131, 20.439], [5.233, 7.696, 24.644], [9.566, 4.222, 20.86], [1.688, 2.621, 18.934], [8.051, 0.696, 24.604], [5.657, 7.692, 18.878], [4.088, 2.445, 24.216], [4.287, 0.528, 20.704], [2.836, 5.942, 22.624], [4.58, 5.957, 19.022], [1.424, 4.194, 23.109], [2.842, 9.457, 22.626], [5.886, 9.93, 18.896], [5.568, 9.449, 22.834], [8.469, 2.32, 20.574], [2.688, 2.995, 16.672], [2.794, 4.197, 24.582], [9.345, 2.442, 24.226], [0.308, 5.943, 22.826], [9.578, 7.515, 20.694], [8.048, 7.696, 24.599], [6.679, 4.196, 23.125], [10.49, 4.193, 24.643], [1.176, 1.401, 14.975], [2.841, 2.444, 22.625], [7.935, 3.814, 16.934], [2.794, 7.698, 24.576], [9.58, 9.746, 15.111], [8.696, 9.251, 20.578], [9.595, 2.811, 18.872], [9.342, 5.942, 24.225], [6.609, 6.728, 15.276], [8.047, 4.195, 24.599], [8.097, 9.454, 22.643], [5.723, 1.025, 14.016], [10.494, 0.693, 24.646], [9.035, 9.477, 18.656], [6.683, 0.697, 23.128], [4.175, 8.002, 20.345], [5.567, 2.446, 22.835], [6.678, 7.697, 23.126], [9.416, 0.644, 20.815], [7.067, 5.781, 18.725], [8.506, 5.033, 14.919], [9.445, 7.212, 16.741], [2.725, 3.576, 10.047], [2.441, 10.093, 18.608], [8.948, 3.766, 12.689], [5.942, 7.89, 13.969], [4.2, 8.279, 17.541], [6.92, 4.176, 20.856], [10.303, 0.56, 14.075], [0.497, 6.506, 17.522], [10.488, 5.593, 11.331], [8.324, 3.511, 14.273], [9.197, 2.23, 15.104], [3.724, 4.533, 14.613], [0.936, 5.457, 16.436], [4.668, 1.857, 15.439], [8.58, 2.102, 17.294], [9.03, 0.922, 12.618], [4.672, 2.289, 19.118], [2.53, 10.031, 16.175], [7.203, 2.072, 18.92], [5.715, 0.847, 19.699], [0.476, 4.106, 19.475], [6.767, 2.798, 14.122], [6.079, 9.645, 14.714], [9.743, 5.525, 18.658], [4.12, 3.425, 15.939]]}, "structure_after_r2SCAN": {"cell_angstrom": [10.5, 10.5, 30.0], "elements": "O O O Si O Si O Si O O O Si Si O Si O Si O O Si O O O Si Si O O O Si Si O Si O Si O Si O Si O Si O O Si O Si O O O O Si O O O O O O O O O O Si O Si O Si O O O O O Si O Hf Hf O Hf O O O O O O Hf O Hf Hf O Hf O Hf O O O O O Hf Hf Hf O O Hf O Hf O O O O Hf Hf O O O Hf O O O Hf O O Hf O O O Hf O O O O O O Hf O Hf O O O Hf O O Hf O O Hf O O O O O O O Ta O O Ta V O V O O O O Ta O O O O V Ta O O O V", "tags": "1110100110100011111010010000001110010101011001001011010100111100100011102221121221221211112211121112121211212121221211222122212121112122121212211111111111111111111111111111", "positions_angstrom": [[2.33, 6.041, 10.053], [5.118, 2.859, 10.6], [4.752, 0.379, 10.014], [3.048, 6.274, 8.584], [5.046, 5.336, 9.705], [3.704, 4.766, 6.119], [3.866, 1.414, 7.629], [5.132, 1.373, 11.255], [0.636, 8.527, 17.612], [5.513, 8.206, 5.504], [4.154, 4.787, 12.032], [8.765, 9.824, 6.437], [5.03, 0.634, 8.446], [2.208, 0.648, 5.68], [1.848, 9.481, 17.005], [7.9, 9.569, 11.064], [5.54, 6.82, 9.117], [7.157, 7.529, 12.735], [8.48, 1.478, 9.977], [8.962, 6.721, 6.628], [3.949, 7.107, 13.343], [8.94, 5.704, 7.908], [10.147, 10.12, 5.592], [4.193, 4.168, 10.552], [7.987, 1.631, 8.423], [7.657, 6.452, 5.657], [0.04, 3.918, 9.065], [5.44, 9.821, 7.554], [5.764, 9.775, 5.948], [8.961, 4.293, 8.704], [4.316, 1.254, 12.631], [6.784, 8.455, 11.414], [1.21, 1.629, 9.093], [3.611, 1.467, 6.029], [2.461, 5.691, 5.516], [3.34, 5.635, 13.127], [8.666, 0.412, 7.626], [8.125, 0.655, 11.324], [1.766, 6.825, 7.763], [1.126, 0.022, 9.163], [6.324, 6.992, 7.701], [8.374, 4.274, 10.208], [1.243, 6.328, 11.246], [6.371, 1.542, 8.496], [6.106, 6.777, 6.096], [1.001, 10.069, 12.754], [8.414, 3.063, 7.774], [5.112, 5.533, 5.693], [2.261, 9.927, 10.214], [1.471, 6.856, 6.154], [6.537, 7.523, 10.134], [10.423, 10.043, 10.201], [4.819, 0.511, 5.352], [0.985, 7.884, 11.394], [8.879, 8.308, 7.033], [1.83, 5.764, 12.632], [3.632, 4.993, 7.739], [3.628, 3.132, 5.706], [6.198, 8.208, 17.101], [9.481, 1.492, 17.086], [1.07, 9.456, 11.259], [5.405, 9.048, 12.018], [1.202, 9.896, 6.099], [1.726, 8.403, 5.619], [9.589, 4.213, 11.341], [1.096, 9.805, 7.703], [4.09, 7.516, 8.782], [7.354, 10.024, 5.62], [6.665, 1.174, 11.888], [0.31, 3.08, 11.3], [1.148, 3.048, 9.883], [10.402, 6.494, 5.886], [3.129, 9.895, 23.833], [8.386, 9.89, 23.845], [4.276, 1.142, 24.267], [1.757, 9.928, 20.168], [0.737, 6.098, 18.674], [-0.65, 2.89, 22.448], [4.525, 4.393, 16.898], [4.602, 6.394, 22.448], [4.272, 4.645, 24.262], [0.805, 8.187, 20.623], [3.125, 6.392, 23.832], [7.132, 2.89, 22.262], [0.858, 1.7, 16.764], [0.467, 1.142, 22.73], [6.758, 1.111, 15.996], [7.178, 6.258, 16.568], [0.822, 1.186, 20.635], [7.436, 6.503, 20.123], [-0.647, 9.892, 22.45], [7.127, 6.394, 22.261], [5.946, 1.095, 20.617], [0.667, 4.494, 20.66], [3.105, 4.689, 20.283], [0.462, 8.141, 22.726], [4.679, 4.638, 18.971], [2.077, 2.82, 20.143], [5.987, 8.193, 20.302], [1.836, 1.147, 24.206], [7.466, 9.608, 16.333], [9.529, 8.136, 24.26], [2.152, 6.612, 20.063], [4.272, 8.142, 24.264], [8.61, 4.773, 20.476], [0.779, 3.108, 18.564], [7.09, 1.142, 24.224], [4.691, 8.15, 18.437], [3.127, 2.892, 23.835], [3.34, 0.954, 20.377], [1.875, 6.389, 22.244], [3.683, 6.409, 18.649], [0.463, 4.64, 22.728], [1.881, 9.903, 22.245], [4.826, 10.386, 18.442], [4.607, 9.895, 22.453], [7.494, 2.79, 20.214], [2.038, 3.38, 16.43], [1.832, 4.643, 24.201], [8.384, 2.888, 23.845], [-0.653, 6.389, 22.445], [8.56, 8.098, 20.049], [7.087, 8.143, 24.218], [5.717, 4.643, 22.744], [9.529, 4.639, 24.263], [0.514, 1.94, 14.761], [1.88, 2.89, 22.244], [7.132, 4.144, 16.648], [1.833, 8.144, 24.196], [9.031, 9.998, 14.985], [7.602, 9.846, 20.099], [8.685, 3.246, 18.6], [8.381, 6.388, 23.844], [5.997, 6.753, 15.05], [7.086, 4.641, 24.218], [7.136, 9.9, 22.262], [5.595, 1.355, 14.216], [9.533, 1.139, 24.265], [7.663, 10.239, 18.17], [5.722, 1.143, 22.748], [3.174, 8.49, 19.88], [4.606, 2.892, 22.454], [5.717, 8.143, 22.745], [8.471, 1.106, 20.458], [6.245, 6.083, 18.495], [8.23, 5.469, 14.883], [8.632, 7.778, 16.511], [2.7, 3.556, 10.075], [1.775, 10.733, 18.141], [8.795, 3.954, 12.706], [5.58, 8.017, 13.752], [3.257, 8.736, 17.021], [5.958, 4.498, 20.57], [10.296, 0.414, 13.973], [-0.32, 7.085, 17.225], [10.286, 5.664, 11.146], [7.933, 3.949, 14.232], [8.657, 2.763, 15.169], [3.368, 4.76, 14.479], [0.353, 6.338, 16.008], [4.088, 2.062, 15.316], [7.757, 2.435, 16.998], [9.135, 0.951, 12.559], [3.74, 2.733, 18.823], [1.296, 10.333, 15.748], [6.28, 2.421, 18.552], [4.735, 1.261, 19.33], [-0.469, 4.559, 19.122], [6.339, 3.213, 14.005], [5.913, 9.685, 14.666], [8.898, 5.895, 18.103], [3.54, 3.643, 15.775]]}, "run_times": ["melt and quench of 2 cells with the learned potential PET-MAD, 64 runs (172 atoms): 1,992 to 7,139 s each on 4 vCPUs (AMD EPYC, Intel Xeon).", "r²SCAN relaxation, 128 runs (172 atoms): 123 to 1,000 s each on 16 vCPUs (AMD EPYC, Intel Xeon).", "HSE06 single point, 4 runs (172 atoms): 624 to 1,039 s each on 16 vCPUs (AMD EPYC, Intel Xeon)."]}